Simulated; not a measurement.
{"material": "HfPd₃ on ZnSe(001)", "family": "metallic compounds on III–V and II–VI semiconductors", "design": {"semiconductor": "ZnSe", "face": "(001)", "contact": "HfPd3"}, "name": "HfPd₃ on ZnSe(001)", "semiconductor": "ZnSe", "semiconductor_face": "(001)", "contact": "HfPd3", "contact_structure": "relaxed from COD 1523506", "contact_space_group": "P6_3/mmc", "spin": "none, so any magnetic order is left out", "terminating_element": null, "segregated_element": null, "method": "Periodic cells of alternating semiconductor and contact, each with two interfaces and its own orientation of the contact, which takes the strain. The learned potential PET-MAD chose each cell's endings and arrangement. Our DFT code then relaxed all but the semiconductor's middle in r²SCAN (PAW, 480 eV). A barrier joins r²SCAN's Fermi level to the bulk's HSE06 band edges through the electrostatic potential in that middle, with spin–orbit coupling in the valence edge. It and the interface energy are means of the cell's two interfaces. The interface energy is against the bulk semiconductor and the strained contact, whose strain energy is the learned potential's, at the chemical potentials given, which are in the middle of any range that is left free, and against the pure element for any added atoms. That with no reservoir has each cell at the potentials that favour it least, of those that the two crystals allow. A relaxation has settled once its forces are under 0.12 eV/Å and the next step promises under 0.03 eV, or once they are under 0.35 eV/Å and two steps have gained under 0.03 eV.", "check_against_measurements": {"summary": "This method failed its comparison with measurements on such contacts. Against 47 published barriers of cleanly laid contacts on III–V crystals, nearly all pure metals and two on an antimony-covered face, it was 0.30 eV off (root mean square), and 0.19 eV too low on average. The difference between two contacts on one crystal was 0.22 eV off, which is worse than the 0.17 eV of predicting none, though the difference between two semiconductors under one metal did beat that. These compounds, the ordered alloys and interface energies are unchecked. So these values are this method's, and aren't known to be a real contact's.", "properties": {}}, "notes": ["with one cell, the barrier is that of the arrangement found, and another search could give a different one", "every interface is clean and at 0 K; the search lets the outer 3 to 4 Å of each crystal mix, which for a reactive metal can take up most or all of the contact, as that may be only 11 Å thick", "the search is short and can miss the lowest arrangement, and the barriers have no image lowering or band bending", "the k-mesh is shifted to leave out the zone's centre, so states at a band's very edge aren't sampled; a negative barrier means that the Fermi level lies in the band, and its size is rough", "VASP supplied the band edges' small steps from the k-mesh to the true extrema, and the spin–orbit shift", "the comparison with measurements above has no II–VI crystal; in a separate one, electron barriers on ZnS, ZnTe and CdTe were nearly 0.4 eV too low"], "caution": "Some of these results are doubtful; see the notes after them.", "electron_barrier_eV": 0.89, "hole_barrier_eV": 1.4, "hse06_band_gap_eV": 2.29, "interface_energy_J_per_m2": 1.04, "interface_energy_with_no_reservoir_J_per_m2": 1.46, "values_are": "means over the cells", "cells_without_a_result": 0, "barrier_standard_error_eV": 0.14, "barrier_standard_error_is": "from the 0.14 eV by which such a contact's cells usually scatter", "chemical_potentials_against_the_elements_eV": {"Zn": -0.85, "Se": -0.85, "Hf": -1.78, "Pd": -0.59}, "cells": [{"contact_face": "(0001)", "contact_strains_percent": [0.8, -3.0], "area_angstrom2": 80.3, "formula": "Hf27Pd81Se45Zn40", "electron_barrier_eV": 0.89, "hole_barrier_eV": 1.4, "interface_energy_J_per_m2": 1.04, "k_mesh": [6, 2, 1], "largest_force_eV_per_angstrom": 0.09, "relaxation_settled": true, "thickest_mixed_layer_angstrom": 0.0, "contact_atoms": 108, "contact_atoms_over_3.6_angstrom_from_the_semiconductors": 84, "structure_from_the_learned_potential": {"lattice_angstrom": [[4.007, 4.007, 0.0], [-12.022, 8.015, 0.0], [-3.174, -0.44, 45.564]], "species": ["Pd", "Pd", "Pd", "Pd", "Pd", "Pd", "Pd", "Pd", "Pd", "Hf", "Hf", "Hf", "Hf", "Hf", "Pd", "Pd", "Pd", "Pd", "Pd", "Pd", "Pd", "Pd", "Pd", "Hf", "Se", "Se", "Se", "Se", "Se", "Zn", "Zn", "Zn", "Zn", "Zn", "Se", "Se", "Se", "Se", "Se", "Zn", "Zn", "Zn", "Zn", "Zn", "Se", "Se", "Se", "Se", "Se", "Zn", "Zn", "Zn", "Zn", "Zn", "Se", "Se", "Se", "Se", "Se", "Zn", "Zn", "Zn", "Zn", "Zn", "Se", "Se", "Se", "Se", "Se", "Zn", "Zn", "Zn", "Zn", "Zn", "Se", "Se", "Se", "Se", "Se", "Zn", "Zn", "Zn", "Zn", "Zn", "Se", "Se", "Se", "Se", "Se", "Zn", "Zn", "Zn", "Zn", "Zn", "Se", "Se", "Se", "Se", "Se", "Zn", "Zn", "Zn", "Zn", "Zn", "Se", "Se", "Se", "Se", "Se", "Pd", "Hf", "Pd", "Pd", "Pd", "Pd", "Pd", "Pd", "Pd", "Pd", "Hf", "Hf", "Hf", "Hf", "Hf", "Pd", "Pd", "Pd", "Pd", "Pd", "Pd", "Pd", "Pd", "Pd", "Pd", "Pd", "Pd", "Pd", "Pd", "Pd", "Pd", "Pd", "Pd", "Hf", "Hf", "Hf", "Hf", "Hf", "Hf", "Pd", "Pd", "Pd", "Pd", "Pd", "Pd", "Pd", "Pd", "Pd", "Pd", "Pd", "Pd", "Pd", "Pd", "Pd", "Pd", "Pd", "Pd", "Hf", "Hf", "Hf", "Hf", "Hf", "Hf", "Pd", "Pd", "Pd", "Pd", "Pd", "Pd", "Pd", "Pd", "Pd", "Pd", "Pd", "Pd", "Pd", "Pd", "Pd", "Pd", "Pd", "Pd", "Hf", "Hf", "Hf"], "cartesian_positions_angstrom": [[-6.005, 5.736, -15.876], [-6.666, 8.481, -15.898], [-8.698, 6.43, -15.892], [-3.36, 5.08, -15.81], [-0.66, 4.426, -15.797], [-1.341, 7.096, -15.783], [-0.011, 1.764, -15.808], [-7.353, 11.109, -15.85], [1.993, 3.767, -15.793], [-9.382, 9.098, -15.8], [-4.005, 7.771, -15.767], [-2.667, 2.438, -15.702], [-7.144, 6.912, -13.712], [-1.837, 5.538, -13.499], [-4.584, 6.202, -13.596], [-7.787, 9.48, -13.611], [-1.056, 2.978, -13.505], [1.592, 2.204, -13.535], [-9.821, 7.532, -13.573], [-2.51, 8.165, -13.51], [-5.151, 8.874, -13.536], [0.991, 4.886, -13.501], [-3.778, 3.568, -13.442], [3.596, 4.205, -13.4], [-0.044, 5.974, -11.409], [-7.952, 5.942, -11.376], [-8.081, 10.338, -11.336], [-0.105, 1.934, -11.327], [-3.839, 5.76, -11.301], [-6.015, 10.071, -9.988], [1.941, 2.01, -9.934], [-2.068, 1.991, -9.874], [-5.906, 5.97, -9.96], [-1.954, 6.033, -9.811], [-6.0, 8.026, -8.601], [-2.003, 3.99, -8.472], [-10.004, 8.027, -8.525], [1.964, 3.995, -8.486], [-5.986, 4.03, -8.468], [0.004, -0.011, -7.1], [-7.983, 8.018, -7.12], [-4.033, 8.036, -7.107], [-3.996, 4.018, -7.039], [-0.006, 3.986, -7.043], [-0.001, 1.979, -5.664], [-8.015, 6.023, -5.687], [-8.009, 10.01, -5.685], [-0.002, 6.006, -5.66], [-4.009, 6.039, -5.672], [-6.011, 10.018, -4.25], [-2.004, 6.011, -4.25], [-6.011, 6.011, -4.25], [2.004, 2.004, -4.25], [-2.004, 2.004, -4.25], [-10.018, 8.014, -2.834], [-2.004, 8.014, -2.834], [-6.011, 8.014, -2.834], [2.004, 4.007, -2.834], [-2.004, 4.007, -2.834], [-4.007, 8.014, -1.417], [0.0, 4.007, -1.417], [-4.007, 4.007, -1.417], [-8.014, 8.014, -1.417], [0.0, 0.0, -1.417], [-8.014, 6.011, 0.0], [0.0, 6.011, 0.0], [-4.007, 6.011, 0.0], [-8.014, 10.018, 0.0], [0.0, 2.004, 0.0], [-2.004, 6.011, 1.417], [2.004, 2.004, 1.417], [-2.004, 2.004, 1.417], [-6.011, 6.011, 1.417], [-6.011, 10.018, 1.417], [-2.004, 8.014, 2.834], [2.004, 4.007, 2.834], [-2.004, 4.007, 2.834], [-6.011, 8.014, 2.834], [-10.018, 8.014, 2.834], [0.0, 4.007, 4.25], [-8.014, 8.014, 4.25], [0.0, 0.0, 4.25], [-4.007, 4.007, 4.25], [-4.007, 8.014, 4.25], [-0.019, 6.015, 5.676], [-8.001, 10.018, 5.666], [0.006, 2.008, 5.662], [-4.023, 6.01, 5.686], [-8.016, 6.002, 5.685], [-10.004, 10.016, 7.052], [-2.004, 2.014, 7.048], [-2.023, 6.038, 7.095], [-6.011, 10.015, 7.097], [-6.023, 5.971, 7.114], [-2.018, 4.008, 8.486], [2.032, 4.014, 8.462], [-6.055, 7.994, 8.511], [-10.021, 8.04, 8.503], [-2.008, 7.991, 8.599], [0.003, 3.993, 9.807], [-4.075, 8.004, 9.939], [-0.007, 0.06, 9.894], [-3.963, 3.93, 9.974], [-8.035, 8.039, 9.949], [0.374, 5.87, 11.336], [-8.374, 6.019, 11.305], [0.099, 2.079, 11.34], [-4.016, 5.973, 11.372], [-7.958, 10.092, 11.372], [-1.702, 1.76, 13.285], [-6.223, 10.448, 13.435], [-5.578, 7.843, 13.51], [-11.008, 9.008, 13.484], [-2.276, 4.475, 13.501], [-2.931, 7.142, 13.527], [-8.315, 8.443, 13.499], [-9.063, 11.082, 13.473], [-0.336, 6.506, 13.586], [-7.489, 5.837, 13.579], [0.345, 3.768, 13.522], [-4.967, 5.105, 13.709], [-2.725, 2.901, 15.709], [-9.437, 9.566, 15.713], [-4.077, 8.246, 15.762], [-6.744, 8.914, 15.788], [1.943, 4.248, 15.726], [-0.094, 2.21, 15.742], [-7.432, 11.576, 15.77], [-8.736, 6.915, 15.818], [-0.754, 4.891, 15.832], [-3.401, 5.568, 15.871], [-1.428, 7.53, 15.88], [-6.089, 6.268, 15.877], [-2.293, 4.429, 18.15], [-8.974, 11.123, 18.08], [-7.641, 5.782, 18.15], [-5.625, 7.791, 18.15], [-0.28, 6.442, 18.144], [-10.973, 9.126, 18.09], [-2.962, 7.118, 18.169], [-1.628, 1.766, 18.094], [-8.299, 8.459, 18.119], [-4.964, 5.106, 18.206], [0.383, 3.772, 18.137], [-6.304, 10.459, 18.129], [-1.831, 5.988, 20.444], [-0.502, 0.65, 20.406], [-7.18, 7.333, 20.438], [-5.169, 9.325, 20.459], [-3.827, 3.972, 20.477], [1.514, 2.643, 20.428], [-6.534, 4.655, 20.481], [-1.185, 3.311, 20.451], [-7.871, 10.005, 20.432], [-4.505, 6.681, 20.481], [0.84, 5.34, 20.452], [-9.853, 8.02, 20.431], [-5.634, 7.785, 22.776], [-0.289, 6.446, 22.786], [-10.98, 9.123, 22.748], [-2.96, 7.113, 22.791], [-1.626, 1.772, 22.765], [-8.308, 8.454, 22.754], [-2.292, 4.442, 22.787], [-8.977, 11.126, 22.752], [-7.638, 5.78, 22.779], [-4.966, 5.111, 22.8], [0.376, 3.777, 22.776], [-6.304, 10.459, 22.758], [-4.089, 8.237, 25.112], [-2.758, 2.9, 25.12], [-9.439, 9.579, 25.081], [-1.422, 7.551, 25.112], [-0.09, 2.214, 25.081], [-6.764, 8.889, 25.074], [-3.401, 5.57, 25.112], [1.936, 4.243, 25.083], [-8.743, 6.908, 25.074], [-0.763, 4.911, 25.109], [-7.443, 11.594, 25.064], [-6.101, 6.246, 25.098], [-2.3, 4.449, 27.448], [-8.978, 11.129, 27.378], [-7.63, 5.778, 27.412], [-5.64, 7.778, 27.414], [-0.3, 6.448, 27.439], [-10.984, 9.123, 27.386], [-2.967, 7.107, 27.44], [-1.629, 1.78, 27.424], [-8.302, 8.446, 27.379], [-4.965, 5.109, 27.425], [0.368, 3.78, 27.418], [-6.302, 10.458, 27.357]]}, "structure_relaxed_in_r2scan": {"lattice_angstrom": [[4.007, 4.007, 0.0], [-12.022, 8.015, 0.0], [-3.19, -0.446, 45.533]], "species": ["Pd", "Pd", "Pd", "Pd", "Pd", "Pd", "Pd", "Pd", "Pd", "Hf", "Hf", "Hf", "Hf", "Hf", "Pd", "Pd", "Pd", "Pd", "Pd", "Pd", "Pd", "Pd", "Pd", "Hf", "Se", "Se", "Se", "Se", "Se", "Zn", "Zn", "Zn", "Zn", "Zn", "Se", "Se", "Se", "Se", "Se", "Zn", "Zn", "Zn", "Zn", "Zn", "Se", "Se", "Se", "Se", "Se", "Zn", "Zn", "Zn", "Zn", "Zn", "Se", "Se", "Se", "Se", "Se", "Zn", "Zn", "Zn", "Zn", "Zn", "Se", "Se", "Se", "Se", "Se", "Zn", "Zn", "Zn", "Zn", "Zn", "Se", "Se", "Se", "Se", "Se", "Zn", "Zn", "Zn", "Zn", "Zn", "Se", "Se", "Se", "Se", "Se", "Zn", "Zn", "Zn", "Zn", "Zn", "Se", "Se", "Se", "Se", "Se", "Zn", "Zn", "Zn", "Zn", "Zn", "Se", "Se", "Se", "Se", "Se", "Pd", "Hf", "Pd", "Pd", "Pd", "Pd", "Pd", "Pd", "Pd", "Pd", "Hf", "Hf", "Hf", "Hf", "Hf", "Pd", "Pd", "Pd", "Pd", "Pd", "Pd", "Pd", "Pd", "Pd", "Pd", "Pd", "Pd", "Pd", "Pd", "Pd", "Pd", "Pd", "Pd", "Hf", "Hf", "Hf", "Hf", "Hf", "Hf", "Pd", "Pd", "Pd", "Pd", "Pd", "Pd", "Pd", "Pd", "Pd", "Pd", "Pd", "Pd", "Pd", "Pd", "Pd", "Pd", "Pd", "Pd", "Hf", "Hf", "Hf", "Hf", "Hf", "Hf", "Pd", "Pd", "Pd", "Pd", "Pd", "Pd", "Pd", "Pd", "Pd", "Pd", "Pd", "Pd", "Pd", "Pd", "Pd", "Pd", "Pd", "Pd", "Hf", "Hf", "Hf"], "cartesian_positions_angstrom": [[-5.979, 5.738, -15.856], [-6.641, 8.484, -15.87], [-8.68, 6.427, -15.864], [-3.348, 5.071, -15.813], [-0.635, 4.42, -15.796], [-1.317, 7.114, -15.786], [0.022, 1.766, -15.798], [-7.328, 11.098, -15.836], [1.995, 3.754, -15.789], [-9.349, 9.108, -15.786], [-3.982, 7.769, -15.762], [-2.648, 2.423, -15.72], [-7.111, 6.93, -13.669], [-1.797, 5.538, -13.532], [-4.542, 6.193, -13.599], [-7.767, 9.495, -13.6], [-1.055, 2.969, -13.521], [1.602, 2.217, -13.517], [-9.821, 7.555, -13.585], [-2.496, 8.182, -13.513], [-5.145, 8.873, -13.535], [0.973, 4.891, -13.518], [-3.782, 3.578, -13.443], [3.565, 4.209, -13.407], [-0.009, 5.98, -11.393], [-7.962, 5.916, -11.378], [-8.129, 10.32, -11.326], [-0.118, 1.919, -11.31], [-3.877, 5.811, -11.261], [-6.036, 10.048, -10.016], [1.904, 2.003, -9.928], [-2.06, 1.99, -9.857], [-5.928, 5.969, -9.947], [-1.952, 6.039, -9.86], [-6.015, 8.026, -8.584], [-2.001, 4.005, -8.468], [-10.018, 8.005, -8.527], [1.96, 3.989, -8.467], [-5.99, 4.02, -8.463], [-0.001, -0.02, -7.104], [-7.998, 8.014, -7.123], [-4.036, 8.03, -7.114], [-3.996, 4.022, -7.05], [-0.016, 3.989, -7.042], [-0.002, 1.975, -5.658], [-8.016, 6.02, -5.682], [-8.012, 10.005, -5.677], [-0.001, 6.011, -5.652], [-4.012, 6.038, -5.664], [-6.011, 10.018, -4.25], [-2.004, 6.011, -4.25], [-6.011, 6.011, -4.25], [2.004, 2.004, -4.25], [-2.004, 2.004, -4.25], [-10.018, 8.014, -2.834], [-2.004, 8.014, -2.834], [-6.011, 8.014, -2.834], [2.004, 4.007, -2.834], [-2.004, 4.007, -2.834], [-4.007, 8.014, -1.417], [0.0, 4.007, -1.417], [-4.007, 4.007, -1.417], [-8.014, 8.014, -1.417], [0.0, 0.0, -1.417], [-8.014, 6.011, 0.0], [0.0, 6.011, 0.0], [-4.007, 6.011, 0.0], [-8.014, 10.018, 0.0], [0.0, 2.004, 0.0], [-2.004, 6.011, 1.417], [2.004, 2.004, 1.417], [-2.004, 2.004, 1.417], [-6.011, 6.011, 1.417], [-6.011, 10.018, 1.417], [-2.004, 8.014, 2.834], [2.004, 4.007, 2.834], [-2.004, 4.007, 2.834], [-6.011, 8.014, 2.834], [-10.018, 8.014, 2.834], [0.0, 4.007, 4.25], [-8.014, 8.014, 4.25], [0.0, 0.0, 4.25], [-4.007, 4.007, 4.25], [-4.007, 8.014, 4.25], [-0.008, 6.019, 5.668], [-8.01, 10.018, 5.66], [0.006, 2.008, 5.657], [-4.022, 6.012, 5.678], [-8.023, 6.003, 5.675], [-10.01, 10.022, 7.07], [-1.998, 2.026, 7.069], [-2.014, 6.046, 7.092], [-6.02, 10.018, 7.1], [-6.028, 5.977, 7.109], [-2.003, 4.034, 8.482], [2.02, 4.022, 8.466], [-6.072, 7.997, 8.495], [-10.033, 8.033, 8.5], [-2.014, 8.005, 8.576], [0.0, 4.022, 9.871], [-4.086, 8.008, 9.92], [-0.019, 0.059, 9.913], [-3.969, 3.972, 9.965], [-8.044, 8.022, 9.967], [0.439, 5.955, 11.294], [-8.386, 5.993, 11.288], [0.097, 2.086, 11.327], [-4.039, 6.012, 11.366], [-7.988, 10.069, 11.376], [-1.672, 1.748, 13.396], [-6.236, 10.439, 13.412], [-5.572, 7.822, 13.557], [-10.988, 9.005, 13.524], [-2.276, 4.445, 13.536], [-2.924, 7.115, 13.53], [-8.302, 8.436, 13.515], [-9.031, 11.087, 13.51], [-0.326, 6.46, 13.567], [-7.5, 5.826, 13.578], [0.377, 3.755, 13.543], [-4.986, 5.062, 13.656], [-2.742, 2.889, 15.732], [-9.422, 9.571, 15.738], [-4.08, 8.249, 15.761], [-6.749, 8.898, 15.799], [1.953, 4.236, 15.768], [-0.095, 2.201, 15.77], [-7.432, 11.582, 15.786], [-8.728, 6.918, 15.817], [-0.762, 4.896, 15.833], [-3.408, 5.562, 15.856], [-1.434, 7.514, 15.855], [-6.095, 6.257, 15.858], [-2.298, 4.432, 18.149], [-8.962, 11.128, 18.103], [-7.636, 5.787, 18.144], [-5.625, 7.785, 18.144], [-0.293, 6.437, 18.141], [-10.974, 9.126, 18.108], [-2.962, 7.112, 18.152], [-1.632, 1.767, 18.103], [-8.294, 8.459, 18.114], [-4.966, 5.105, 18.169], [0.378, 3.767, 18.126], [-6.295, 10.462, 18.109], [-1.83, 5.98, 20.448], [-0.494, 0.645, 20.422], [-7.173, 7.323, 20.438], [-5.155, 9.312, 20.449], [-3.819, 3.96, 20.466], [1.528, 2.632, 20.433], [-6.538, 4.639, 20.464], [-1.19, 3.3, 20.447], [-7.868, 9.991, 20.435], [-4.495, 6.679, 20.466], [0.85, 5.342, 20.448], [-9.837, 8.025, 20.429], [-5.631, 7.784, 22.767], [-0.288, 6.442, 22.778], [-10.977, 9.122, 22.75], [-2.957, 7.113, 22.78], [-1.626, 1.773, 22.761], [-8.306, 8.453, 22.75], [-2.292, 4.441, 22.775], [-8.972, 11.127, 22.751], [-7.635, 5.78, 22.766], [-4.963, 5.11, 22.782], [0.378, 3.776, 22.766], [-6.301, 10.456, 22.75], [-4.087, 8.244, 25.095], [-2.756, 2.901, 25.103], [-9.434, 9.586, 25.076], [-1.427, 7.542, 25.101], [-0.092, 2.209, 25.076], [-6.768, 8.886, 25.066], [-3.395, 5.576, 25.095], [1.947, 4.25, 25.078], [-8.732, 6.918, 25.067], [-0.768, 4.92, 25.096], [-7.446, 11.604, 25.062], [-6.108, 6.256, 25.083], [-2.302, 4.441, 27.422], [-8.97, 11.127, 27.374], [-7.631, 5.773, 27.393], [-5.636, 7.78, 27.395], [-0.292, 6.442, 27.419], [-10.97, 9.126, 27.378], [-2.969, 7.104, 27.422], [-1.625, 1.779, 27.409], [-8.302, 8.449, 27.376], [-4.968, 5.103, 27.412], [0.374, 3.781, 27.415], [-6.297, 10.456, 27.362]]}}], "notes_on_the_results": {"notes": ["in cell 1 the two interfaces together are rich in the semiconductor's anions, as the search could choose among a face's endings and add atoms; a real contact with fewer to draw on could have another barrier", "the search could add or remove atoms at the chemical potentials given, as if from a reservoir, and the interface energy includes what that gained; had the two crystals been their only source, with pure elements left over, the same cells would give 1.46 J/m², or less if those elements reacted in turn", "the calculated gap is 0.2 to 0.4 eV narrower than the measured one"]}, "run_times": ["structure search with the learned potential PET-MAD (193 atoms): 776 s on 16 vCPUs (Intel Xeon).", "r²SCAN relaxation in our DFT code (193 atoms): 238 s on 60 vCPUs (Intel Xeon).", "r²SCAN single point in our DFT code (193 atoms): 1,488 s on 60 vCPUs (Intel Xeon)."]}